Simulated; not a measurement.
{"formula": "BaYPt2Zn2", "space_group": "P-3m1", "property": "plasma frequency and Fermi velocity", "method": {"name": "r²SCAN", "program": "The DFT code and BoltzTraP2 26.3.1", "known_error": "In our tests on 28 metals, its plasma frequencies missed the measured ones by 13% in the median and were mostly too high, most of all in the magnets Fe and FeSn, at 1.7 and 2.6 times the measured."}, "notes": ["BoltzTraP2 interpolated the bands from 1255 irreducible k-points. The sums over the Fermi surface are at 300 K, without spin–orbit coupling. The plasma frequency is Drude's, unscreened. All electrons are taken to have one mean free path λ, which isn't calculated. Correlations that make electrons heavier are left out."], "values": {"plasma_frequency_eV": 4.41, "rms_fermi_velocity_1e5_m_per_s": 5.13, "resistivity_times_mean_free_path_1e-16_ohm_m2": 14.9, "lowest_plasma_frequency_eV": 2.46, "highest_plasma_frequency_eV": 5.11, "resistivity_times_mean_free_path_along_best_axis_1e-16_ohm_m2": 11.8, "resistivity_times_mean_free_path_along_worst_axis_1e-16_ohm_m2": 30.6}, "structure": {"cell": {"a": 4.441, "c": 8.084}, "sites": [["Ba", "1a", 0, 0, 0], ["Y", "1b", 0, 0, 0.5], ["Pt", "2d", "1/3", "2/3", 0.3047], ["Zn", "2d", "1/3", "2/3", 0.702]], "relaxed_in": "r²SCAN", "starting_structure": "a calculated one from the Alexandria database"}, "ground_state": {"method": "r²SCAN", "program": "dft", "energy_above_hull_meV_per_atom": 15, "magnetic_order": "none"}, "notes_on_the_results": {"notes": ["The plasma frequency is 5.11 eV in the ab plane and 2.46 along c, with a root mean square of 4.41. On their own k-mesh, these sums have 0.65 states per eV and atom at the Fermi level.", "The resistivity times λ is 11.8 × 10⁻¹⁶ Ω m² in the ab plane and 30.6 along c, with a harmonic mean of 14.9."]}, "run_times": {"this_property": ["r²SCAN single point with band energies, 2 runs (6 atoms, 375 k-points): 16 s (bands at 76 k-points) and 18 s (bands at 192 k-points) on 4 vCPUs (AMD EPYC).", "r²SCAN single point with band energies, 5 runs (6 atoms, 375 k-points): from 9 s (bands at 320 k-points) to 18 s (bands at 1,255 k-points) on 16 vCPUs (AMD EPYC), summing to 59 s.", "BoltzTraP2, band interpolation and Boltzmann transport, 4 runs (6 atoms, 5 bands): from 5 s (76 irreducible k-points) to 12 s (1,255 irreducible k-points) on 4 vCPUs (AMD EPYC), summing to 28 s.", "Together these used 20 vCPU-minutes."]}}